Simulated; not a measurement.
{"formula": "Sc5Zr4", "space_group": "I4/mmm", "property": "magnetic moments under pressure", "method": {"name": "r²SCAN, from cells of slightly less and more volume with the shape and atoms relaxed, at 0 K", "program": "dft", "known_error": "In our tests of r²SCAN on three strongly magnetic metals, the net moment's fall with pressure was within 12% of the measured one in two of them, but three times too small in YFe₂, and in 29 crystals whose d ln m/d ln V was 1 or more, another meta-GGA found no magnetic order in half, and typically differed by a factor of two in the rest."}, "caution": "The crystal's structure or ground state is in some doubt; see the notes after the results.", "structure": {"cell": {"a": 9.75, "c": 4.538}, "sites": [["Sc", "2a", 0, 0, 0], ["Sc", "8i", 0.3266, 0, 0], ["Zr", "8h", 0.3324, 0.3324, 0]], "relaxed_in": "r²SCAN", "starting_structure": "a calculated one from the Alexandria database"}, "values": {"log_moment_slope_with_log_volume": 8.5, "hydrostatic_bulk_modulus_GPa": 63.6}, "ground_state": {"method": "r²SCAN", "program": "dft", "energy_above_hull_meV_per_atom": 67, "magnetic_order": "antiferromagnetic"}, "notes_on_the_results": {"notes": ["With 2% less and more volume (steps of 0.02 in ln V), and the shape and atoms relaxed, in the same magnetic order, the pressure changes by +1.30 and −1.24 GPa, which is a bulk modulus of 63.6 GPa. Each 1% of volume changes a by 0.35% and c by 0.29%.", "The integral of the spin density's size, which is 0.30 μB per atom, changes by −19.09% when squeezed and by +14.90% when stretched, so d ln m/d ln V is 8.50.", "The remaining notes are on the crystal's structure and ground state.", "Only some starts reach its moments, and DFT often gives such a metal moments that the real one lacks, so this one's may not be real."]}, "run_times": {"this_property": ["r²SCAN relaxation in a fixed cell, 7 runs (18 atoms, 275 k-points, spin-polarised): from 45 s (2 steps) to 2.4 min (3 steps) on 16 vCPUs, summing to 9.4 min."]}}